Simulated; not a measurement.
{"material": "amorphous Si₀.₆Sc₀.₄O₁.₈ on Si₃Ge", "family": "amorphous insulators on silicon, germanium and other cubic channels", "design": {"channel": "Si3Ge", "host": "Si", "guest": "Sc", "share": 0.4, "nitrogen": 0}, "what": "one cell of amorphous Si₀.₆Sc₀.₄O₁.₈", "formula": "Sc16O72Si24", "method": "Quenched from the melt with the learned potential PET-MAD, which also gave the vibrations, and relaxed with its cell in r²SCAN (our DFT code). The gap with vibrations is from one snapshot, so its difference from the gap at rest is noisy. A gap is at Γ. It passes over one filled level for every 20 anions, and up to as many empty ones that are spread over fewer than ten atoms. The optical permittivity is from r²SCAN in VASP.", "check_against_measurements": {"summary": "This method failed its check, against internal photoemission from one group on 12 channels and photoemission from seven groups on silicon. Between channels, a change in the insulator's conduction edge over the channel's valence edge was 0.68 eV off (root mean square), where 0.5 was allowed and predicting no change gives 0.70. A change of insulator was 0.69 eV off for electrons, against 0.64, and 0.87 for holes, against 0.92. Without silica, both were about twice as far off as predicting no change. Against internal photoemission, the conduction edges of insulators other than silica lay 0.5 eV too low on silicon, on average, and 0.5 eV too high on germanium. Barriers for holes were 0.7 eV too high on average, and Al₂O₃'s and HfO₂'s on silicon 0.9 to 2.3 eV too high. Nine of the alloy channels weren't compared, SiGe among them. The channel's gap, which the barrier for electrons subtracts, is unchecked, as are the density, the permittivity and the bonds.", "properties": {}}, "caveats": ["By our own rule, a cell is partly crystallised if its cations' strongest Bragg peak is over half a perfect crystal's. Glassy ones have 0.15 to 0.4 of it, and some lie between.", "The hybrid's gaps of these glasses can miss those of real films by about 2 eV either way. Silica's is 9.9 eV against a measured 8.9 (Afanas'ev and Stesmans, 2000)."], "quench_ps": 13.8, "partly_crystallised": false, "density_g_cm3": 2.71, "optical_permittivity_zz": 2.664, "gap_ev": {"r2scan": 4.817, "hse06": 6.01, "dielectric_dependent_pbe0": 8.142, "dielectric_dependent_pbe0_with_vibrations": 7.738}, "cations": {"Sc": {"anions_around": 5.625, "median_bond_angstrom": 2.116}, "Si": {"anions_around": 4.0, "median_bond_angstrom": 1.627}}, "largest_force_left_ev_angstrom": 0.08, "structure_from_learned_potential": {"lattice_angstrom": [[11.757, 0.0, 0.0], [0.0, 11.757, 0.0], [0.0, 0.0, 11.757]], "sites_fractional": [["O", 0.3128, 0.8159, 0.263], ["Sc", 0.3295, 0.0787, 0.7851], ["Sc", 0.7573, 0.214, 0.8812], ["Sc", 0.8846, 0.4144, 0.4035], ["Si", 0.6307, 0.0911, 0.4175], ["O", 0.5926, 0.199, 0.9263], ["O", 0.8689, 0.2228, 0.458], ["O", 0.77, 0.3717, 0.8198], ["Si", 0.9616, 0.8105, 0.0814], ["O", 0.6586, 0.1493, 0.5404], ["O", 0.099, 0.6212, 0.6214], ["Si", 0.1513, 0.345, 0.4717], ["Sc", 0.9573, 0.2133, 0.1081], ["O", 0.1635, 0.0455, 0.8451], ["O", 0.3876, 0.7597, 0.7911], ["O", 0.9155, 0.5449, 0.2675], ["O", 0.488, 0.9556, 0.8296], ["O", 0.5, 0.9549, 0.1404], ["O", 0.5431, 0.7214, 0.1468], ["Sc", 0.0633, 0.5527, 0.9104], ["Si", 0.3113, 0.0002, 0.5071], ["Si", 0.8396, 0.8567, 0.5846], ["Sc", 0.8184, 0.4219, 0.1189], ["Sc", 0.5521, 0.0337, 0.9668], ["O", 0.9814, 0.0384, 0.4282], ["O", 0.2615, 0.0733, 0.1385], ["Si", 0.0555, 0.1268, 0.8722], ["O", 0.0079, 0.7158, 0.9925], ["O", 0.0844, 0.8687, 0.1164], ["Sc", 0.0804, 0.4908, 0.2254], ["O", 0.3277, 0.6342, 0.1317], ["Si", 0.7367, 0.7268, 0.7856], ["O", 0.9711, 0.8283, 0.5747], ["O", 0.2085, 0.4399, 0.887], ["O", 0.7683, 0.5958, 0.8022], ["O", 0.2576, 0.431, 0.2219], ["Si", 0.6912, 0.7912, 0.3771], ["O", 0.9236, 0.139, 0.2458], ["Si", 0.2584, 0.7736, 0.8392], ["O", 0.9001, 0.4957, 0.9578], ["Si", 0.3388, 0.4595, 0.3323], ["O", 0.1861, 0.8293, 0.7381], ["Si", 0.7737, 0.9117, 0.957], ["Si", 0.844, 0.484, 0.8319], ["O", 0.9274, 0.1027, 0.8211], ["O", 0.8169, 0.2081, 0.6704], ["O", 0.8296, 0.9835, 0.6452], ["O", 0.5361, 0.8561, 0.6391], ["Si", 0.5053, 0.8661, 0.5075], ["Si", 0.8237, 0.6417, 0.2308], ["O", 0.6706, 0.8638, 0.261], ["O", 0.9157, 0.5041, 0.5402], ["O", 0.0239, 0.106, 0.6329], ["O", 0.8057, 0.8115, 0.8696], ["O", 0.3764, 0.0888, 0.9579], ["Si", 0.7573, 0.245, 0.5464], ["O", 0.1431, 0.2045, 0.4755], ["O", 0.5679, 0.7656, 0.4368], ["O", 0.7694, 0.7647, 0.6586], ["O", 0.0446, 0.1023, 0.0078], ["O", 0.0845, 0.2596, 0.8528], ["O", 0.7838, 0.3616, 0.2796], ["O", 0.4746, 0.448, 0.3003], ["O", 0.2517, 0.2718, 0.0113], ["O", 0.9696, 0.4943, 0.7572], ["O", 0.146, 0.6655, 0.2438], ["O", 0.1277, 0.5405, 0.0651], ["Sc", 0.5458, 0.5542, 0.1471], ["Si", 0.8978, 0.0945, 0.6843], ["Si", 0.215, 0.3055, 0.8743], ["O", 0.3526, 0.0594, 0.6219], ["O", 0.7556, 0.0555, 0.3673], ["O", 0.3332, 0.0567, 0.3857], ["O", 0.6599, 0.8789, 0.0316], ["O", 0.728, 0.0305, 0.9069], ["O", 0.7736, 0.8577, 0.4639], ["Sc", 0.6221, 0.3438, 0.3189], ["Si", 0.5901, 0.8475, 0.1496], ["Si", 0.0818, 0.0855, 0.5091], ["Si", 0.023, 0.507, 0.6227], ["O", 0.1714, 0.978, 0.5192], ["O", 0.2567, 0.849, 0.9587], ["O", 0.4565, 0.4709, 0.0234], ["O", 0.3034, 0.2433, 0.7927], ["O", 0.8854, 0.9171, 0.036], ["O", 0.2814, 0.3856, 0.4366], ["O", 0.6043, 0.7504, 0.816], ["O", 0.7373, 0.5828, 0.1406], ["O", 0.3265, 0.5977, 0.36], ["O", 0.6309, 0.3936, 0.1409], ["Sc", 0.535, 0.3201, 0.0314], ["Sc", 0.1242, 0.7821, 0.5938], ["Sc", 0.1746, 0.715, 0.0635], ["Si", 0.8801, 0.1119, 0.3685], ["O", 0.062, 0.3926, 0.3765], ["O", 0.2059, 0.6579, 0.8912], ["O", 0.8893, 0.7539, 0.1843], ["O", 0.4372, 0.2231, 0.1266], ["O", 0.3665, 0.8694, 0.5002], ["O", 0.5772, 0.185, 0.3353], ["Sc", 0.3613, 0.9733, 0.2473], ["Sc", 0.1708, 0.9805, 0.0212], ["O", 0.1086, 0.3976, 0.5936], ["O", 0.9891, 0.3699, 0.1439], ["Sc", 0.2876, 0.4749, 0.0531], ["Si", 0.2831, 0.6814, 0.2584], ["Si", 0.5028, 0.8312, 0.7701], ["Si", 0.3321, 0.168, 0.0625], ["O", 0.7149, 0.3638, 0.4962], ["O", 0.8162, 0.2603, 0.0294], ["O", 0.7496, 0.6716, 0.3439], ["O", 0.5511, 0.9813, 0.4438]]}, "structure_after_r2scan": {"lattice_angstrom": [[11.467, -0.461, 0.211], [-0.461, 11.417, 0.029], [0.211, 0.029, 11.934]], "sites_fractional": [["O", 0.3308, 0.8377, 0.2544], ["Sc", 0.3323, 0.0629, 0.7812], ["Sc", 0.7612, 0.1964, 0.8833], ["Sc", 0.8664, 0.4246, 0.4083], ["Si", 0.6156, 0.0834, 0.4236], ["O", 0.5882, 0.1879, 0.9031], ["O", 0.8639, 0.2267, 0.462], ["O", 0.7328, 0.3724, 0.8435], ["Si", 0.9568, 0.8326, 0.1163], ["O", 0.6366, 0.1757, 0.5266], ["O", 0.1135, 0.6282, 0.6366], ["Si", 0.1445, 0.3562, 0.4595], ["Sc", 0.9467, 0.1985, 0.1137], ["O", 0.1602, 0.0489, 0.8414], ["O", 0.3741, 0.7281, 0.8211], ["O", 0.913, 0.5472, 0.2631], ["O", 0.4747, 0.9436, 0.8298], ["O", 0.5203, 0.951, 0.1284], ["O", 0.5271, 0.7082, 0.1727], ["Sc", 0.0803, 0.5048, 0.8884], ["Si", 0.3117, 0.0003, 0.5117], ["Si", 0.8413, 0.8427, 0.5878], ["Sc", 0.8265, 0.4254, 0.12], ["Sc", 0.5395, 0.0298, 0.9654], ["O", 0.9726, 0.0366, 0.4403], ["O", 0.2786, 0.0967, 0.1522], ["Si", 0.0623, 0.1358, 0.8744], ["O", 0.9734, 0.7191, 0.0413], ["O", 0.0901, 0.8893, 0.131], ["Sc", 0.084, 0.4895, 0.2187], ["O", 0.3189, 0.6638, 0.0969], ["Si", 0.7375, 0.7295, 0.8], ["O", 0.9765, 0.8228, 0.5773], ["O", 0.2522, 0.4514, 0.8699], ["O", 0.7617, 0.5971, 0.8311], ["O", 0.2617, 0.4365, 0.2015], ["Si", 0.6769, 0.7764, 0.3878], ["O", 0.9167, 0.1301, 0.2569], ["Si", 0.2438, 0.775, 0.8381], ["O", 0.9078, 0.4765, 0.9479], ["Si", 0.3447, 0.468, 0.3079], ["O", 0.2176, 0.8525, 0.7308], ["Si", 0.7777, 0.9027, 0.9764], ["Si", 0.8335, 0.4816, 0.8353], ["O", 0.9288, 0.1091, 0.8247], ["O", 0.8048, 0.1937, 0.678], ["O", 0.8299, 0.9719, 0.6506], ["O", 0.5068, 0.8195, 0.649], ["Si", 0.482, 0.8429, 0.5207], ["Si", 0.8247, 0.6491, 0.2415], ["O", 0.6565, 0.8605, 0.2799], ["O", 0.9361, 0.5419, 0.5144], ["O", 0.0253, 0.1199, 0.635], ["O", 0.8169, 0.8241, 0.8715], ["O", 0.3637, 0.0821, 0.963], ["Si", 0.7569, 0.25, 0.5583], ["O", 0.145, 0.2126, 0.466], ["O", 0.5474, 0.7467, 0.4485], ["O", 0.7684, 0.7479, 0.6694], ["O", 0.0573, 0.1177, 0.0092], ["O", 0.108, 0.2739, 0.8515], ["O", 0.7484, 0.358, 0.2818], ["O", 0.479, 0.4358, 0.2724], ["O", 0.2819, 0.2867, 0.0035], ["O", 0.948, 0.4845, 0.7401], ["O", 0.1523, 0.6679, 0.2319], ["O", 0.1263, 0.527, 0.0459], ["Sc", 0.5717, 0.5512, 0.1414], ["Si", 0.8971, 0.0914, 0.6897], ["Si", 0.2507, 0.3109, 0.8676], ["O", 0.3627, 0.0599, 0.6211], ["O", 0.7448, 0.0456, 0.3905], ["O", 0.3375, 0.0597, 0.3932], ["O", 0.6824, 0.8269, 0.0543], ["O", 0.7178, 0.0175, 0.9339], ["O", 0.7692, 0.8374, 0.4735], ["Sc", 0.5903, 0.2991, 0.241], ["Si", 0.5919, 0.8363, 0.1612], ["Si", 0.0802, 0.0909, 0.5116], ["Si", 0.0204, 0.5187, 0.6125], ["O", 0.1665, 0.9854, 0.5271], ["O", 0.2385, 0.8515, 0.9542], ["O", 0.478, 0.4875, 0.0093], ["O", 0.3335, 0.2398, 0.7903], ["O", 0.8885, 0.9348, 0.0543], ["O", 0.2788, 0.4047, 0.4189], ["O", 0.602, 0.7523, 0.8299], ["O", 0.7509, 0.5939, 0.1377], ["O", 0.3476, 0.6106, 0.3209], ["O", 0.6504, 0.3914, 0.0945], ["Sc", 0.5709, 0.3535, 0.9584], ["Sc", 0.1379, 0.7928, 0.5945], ["Sc", 0.1443, 0.7121, 0.0545], ["Si", 0.8742, 0.1084, 0.3814], ["O", 0.0531, 0.395, 0.3685], ["O", 0.149, 0.6681, 0.8734], ["O", 0.8852, 0.7828, 0.2295], ["O", 0.4775, 0.2321, 0.1015], ["O", 0.3395, 0.8562, 0.5108], ["O", 0.5556, 0.1353, 0.3152], ["Sc", 0.3913, 0.0038, 0.2507], ["Sc", 0.1845, 0.9959, 0.0263], ["O", 0.0989, 0.4052, 0.5811], ["O", 0.9824, 0.3617, 0.1476], ["Sc", 0.3046, 0.4974, 0.0381], ["Si", 0.2958, 0.7006, 0.2305], ["Si", 0.49, 0.8112, 0.7829], ["Si", 0.3525, 0.1827, 0.0607], ["O", 0.7551, 0.3861, 0.5473], ["O", 0.8153, 0.2439, 0.0284], ["O", 0.7283, 0.6543, 0.3461], ["O", 0.5382, 0.9693, 0.4737]]}, "run_times": ["r²SCAN and HSE06 on the channel's crystal in our DFT code (8 atoms): 120 s on 16 vCPUs (Intel Xeon).", "melt, quench and vibrations of the glass with PET-MAD, 6 runs (112 atoms): 978 to 3,005 s each on 4 vCPUs (AMD EPYC, Intel Xeon).", "r²SCAN relaxation of the glass in our DFT code, 6 runs (112 atoms): 117 to 459 s each on 16 vCPUs (AMD EPYC).", "levels of the glass in our DFT code, once with HSE06 and twice with dielectric-dependent PBE0, 6 runs (112 atoms): 226 to 379 s each on 16 vCPUs (AMD EPYC, Intel Xeon).", "melt and quench of the insulator on the channel with PET-MAD, 10 runs (230 atoms): 739 to 1,577 s each on 16 vCPUs (AMD EPYC, Intel Xeon).", "r²SCAN relaxation of the stack in our DFT code, 10 runs (230 atoms): 139 to 426 s each on 16 vCPUs (AMD EPYC, Intel Xeon)."]}